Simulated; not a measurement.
{"formula": "C6H8CaO7", "space_group": "C2/m", "property": "band gap", "method": {"name": "HSE06, without phonons or spin–orbit coupling, but for the values that name the coupling", "program": "dft", "known_error": "In our tests on 150 semiconductors to which it gave 1 to 4 eV, HSE06 missed the measured gap by 0.3 eV on average, and was up to about 1 eV too narrow in ionic ones."}, "structure": {"cell": {"a": 14.015, "b": 7.235, "c": 8.64, "beta": 107.43}, "sites": [["Ca", "4i", 0.2253, 0, 0.0886], ["H", "4g", 0, 0.1502, 0], ["H", "4h", 0, 0.1496, 0.5], ["H", "4i", 0.055, 0, 0.2539], ["H", "4i", 0.1626, 0, 0.3838], ["H", "8j", 0.1183, 0.1093, 0.7702], ["H", "8j", 0.2359, 0.1068, 0.6391], ["C", "4g", 0, 0.2992, 0], ["C", "4h", 0, 0.2994, 0.5], ["C", "8j", 0.0806, 0.3945, 0.6028], ["C", "8j", 0.0895, 0.3945, 0.0262], ["O", "4i", 0.098, 0, 0.8206], ["O", "4i", 0.1261, 0, 0.2669], ["O", "4i", 0.2449, 0, 0.577], ["O", "8j", 0.1553, 0.3183, 0.7023], ["O", "8j", 0.1739, 0.3194, 0.0486]], "relaxed_in": "r²SCAN+rVV10", "starting_structure": "a measured one from the Crystallography Open Database"}, "values": {"band_gap_eV": 2.31, "gap_type": "direct", "valence_top_at": "Γ", "conduction_bottom_at": "Γ", "least_direct_gap_eV": 2.31, "band_gap_with_spin_orbit_eV": 2.31}, "ground_state": {"method": "r²SCAN+rVV10", "program": "dft", "energy_above_hull_meV_per_atom": 164, "band_gap_eV": 1.57, "magnetic_order": "none"}, "notes_on_the_results": {"notes": ["Spin–orbit coupling doesn't change the gap in r²SCAN on this structure, and so is taken not to change HSE06's."]}, "run_times": {"this_property": ["HSE06 single point with band energies (44 atoms, 30 k-points, bands at 4 k-points): 43 s on 16 vCPUs (AMD EPYC).", "r²SCAN single point, 2 runs (44 atoms): 7 s (30 k-points) and 12 s (100 k-points) on 16 vCPUs (AMD EPYC).", "r²SCAN single point with band energies, 2 runs (44 atoms, 30 k-points): 9 s (bands at 5 k-points) and 17 s (bands at 74 k-points) on 16 vCPUs (AMD EPYC).", "r²SCAN+SOC single point with band energies (44 atoms, 30 k-points, with a search for the band edges over many further k-points): 34 s on 16 vCPUs (AMD EPYC).", "Together these used 33 vCPU-minutes.", "Of these, the runs added for a study of the band edges with spin–orbit coupling (methods run: r²SCAN, r²SCAN+SOC) used 21 vCPU-minutes.", "A calculation may also rest on runs that weren't added for it."]}}